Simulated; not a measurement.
{"formula": "Sc4NiSi8", "space_group": "Pmm2", "property": "orbital make-up of the electronic states", "method": {"name": "r²SCAN, with Löwdin's projections of the states", "program": "our DFT code", "known_error": "In our tests on 61 crystals, our DFT code and VASP agreed within 0.05 eV on a centre and 1 point on a share nine times in ten, but another choice of orbitals often changes a share by 10 to 60% of itself, and typically moves a centre by 0.1 eV, or by 0.3 for an early metal's d and 0.7 for a metal's p."}, "notes": ["Our DFT code projects the states on free atoms' orbitals, made orthogonal by Löwdin's method, and our own script averages over energy, so counts and shares are approximate.", "A shell's centre is the mean energy of the middle 80% of its filled states, over all its element's atoms, and its marks are the means around their 10% and 90% points. Its count includes its share of the bonds, so a formally empty shell has one too.", "Energies are from the Fermi level, and states are counted down to −12 eV, or −17 for Sc 3d and Si 3p. A shell may have gaps between its marks, so its centre is a mean and needn't be a level. Weight in a distant band can pull a mark far out, and the centre too.", "Densities of states are of both spins, and are converged to about 5%, except beside narrow peaks and in dips. Those at the Fermi level are averaged over about 0.1 eV, so beside a steep edge they take in its tail.", "The rest of the states lies in shells that aren't named, such as most elements' outer s, or in no orbital, as between the atoms. Most metals' empty p shells aren't projected on, so their neighbours' counts and shares take in part of that weight.", "The d shell of Sc is wide enough to take in part of the neighbours' states, so its weight in the filled states and at the Fermi level can be too high."], "structure": {"cell": {"a": 3.717, "b": 3.776, "c": 15.037}, "sites": [["Sc", "1a", 0, 0, 0], ["Sc", "1b", 0, 0.5, 0.4897], ["Sc", "1c", 0.5, 0, 0.2033], ["Sc", "1d", 0.5, 0.5, 0.7008], ["Ni", "1a", 0, 0, 0.7816], ["Si", "1a", 0, 0, 0.3473], ["Si", "1a", 0, 0, 0.6353], ["Si", "1b", 0, 0.5, 0.1534], ["Si", "1b", 0, 0.5, 0.8615], ["Si", "1c", 0.5, 0, 0.5399], ["Si", "1c", 0.5, 0, 0.8626], ["Si", "1d", 0.5, 0.5, 0.0557], ["Si", "1d", 0.5, 0.5, 0.345]], "relaxed_in": "r²SCAN", "starting_structure": "a calculated one from the Alexandria database"}, "values": {"filled_shells": {"Sc 3d": {"electrons_per_atom": 2.1, "centre_eV": -2.18, "lower_mark_eV": -6.8, "upper_mark_eV": -0.4}, "Ni 3d": {"electrons_per_atom": 8.9, "centre_eV": -3.07, "lower_mark_eV": -4.8, "upper_mark_eV": -1.3}, "Si 3p": {"electrons_per_atom": 2.9, "centre_eV": -3.55, "lower_mark_eV": -8.2, "upper_mark_eV": -0.9}}, "states_at_the_fermi_level_per_eV_per_atom": 0.27, "mean_states_per_eV_per_atom_in_ranges_from_the_fermi_level": {"−1.5 to 0 eV": 0.51, "−0.3 to 0 eV": 0.32, "0 to 0.3 eV": 0.32, "0 to 1.5 eV": 0.28}, "shares_at_the_fermi_level_percent": {"Sc 3d": 45, "Si 3p": 39, "Ni 3d": 7, "the rest": 10}, "states_at_the_fermi_level_per_eV_per_atom_of_its_element": {"Sc 3d": 0.4, "Ni 3d": 0.23, "Si 3p": 0.17}}, "ground_state": {"method": "r²SCAN", "program": "our DFT code", "energy_above_hull_meV_per_atom": 69, "magnetic_order": "none"}, "notes_on_the_results": {"notes": ["Within 1.5 eV of the Fermi level the density of states, per eV and atom and averaged over about 0.1 eV, is highest (0.66) at −0.95 eV. Within 1.5 eV of the Fermi level it is lowest (0.16) at +0.95 eV."]}, "run_times": {"this_property": ["Our DFT code, r²SCAN single point with density of states (13 atoms, 300 k-points, 1,530-point k-mesh for the density of states): 49 s on 16 vCPUs (AMD EPYC)."]}}